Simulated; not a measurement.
{"formula": "Na3As", "space_group": "P6_3/mmc", "property": "Seebeck coefficient against doping and temperature", "of": {"carriers": "electrons"}, "method": {"name": "Boltzmann equation at a constant relaxation time, on HSE06's bands with spin–orbit coupling, as our own script fitted them to its levels and r²SCAN's", "program": "The DFT code and BoltzTraP2 26.3.1", "known_error": "In our tests on 16 doped crystals with gaps under 1 eV in r²SCAN, it missed 66 measured coefficients by 20 μV/K in the median, and nine in ten by under 70. Our checks add no k-points between the lines that a note describes, so a value can occasionally be off by several times what they show, above all where many bands cross near an edge, as in a supercell."}, "notes": ["Each mass is that of one parabolic band with as many electrons and the same conductivity or Seebeck coefficient. Those are of the electrons alone, and count the undoped crystal's own among them.", "The values without an axis are for grains of all orientations side by side.", "While one sign of carrier conducts, the coefficient depends on how the relaxation time changes with energy, and not on its length. The second set of values has scattering in proportion to the density of states, which in doped crystals missed measurements by more, nearly always falling short, and sometimes had the wrong sign.", "The highest power factor is sought among the dopings of 10¹⁷ to 10²¹ per cm³ that give the coefficient the carriers' own sign, and leave the Fermi level within 0.5 eV of the gap.", "Doping only moves the Fermi level in the static crystal's bands, which is crude at 10²¹ per cm³. Phonon drag and polarons are left out, and whether the crystal can be so doped or so heated isn't calculated."], "caution": "Some of these results are doubtful; see the notes after them.", "values": {"net_doping_per_cm3": [1e+18, 1e+19, 1e+20, 1e+21], "seebeck_coefficient_microvolt_per_K": {"300 K": [-198, -66, null, null], "600 K": [-289, -123, null, null], "900 K": [-311, -170, null, null]}, "seebeck_coefficient_with_scattering_by_density_of_states_microvolt_per_K": {"300 K": [-147, -31, null, null], "600 K": [-228, -69, null, null], "900 K": [-260, -105, null, null]}, "seebeck_coefficient_by_axis_microvolt_per_K": {"a": {"300 K": [-197, -65, null, null], "600 K": [-287, -122, null, null], "900 K": [-304, -167, null, null]}, "c": {"300 K": [-200, -67, null, null], "600 K": [-292, -126, null, null], "900 K": [-326, -173, null, null]}}, "conductivity_over_relaxation_time_1e18_per_ohm_m_s": {"300 K": [0.27, 2.3, null, null], "600 K": [0.24, 2.1, null, null], "900 K": [0.28, 2.0, null, null]}, "conductivity_over_relaxation_time_by_axis_1e18_per_ohm_m_s": {"a": {"300 K": [0.27, 2.2, null, null], "600 K": [0.24, 2.1, null, null], "900 K": [0.28, 1.9, null, null]}, "c": {"300 K": [0.27, 2.3, null, null], "600 K": [0.24, 2.2, null, null], "900 K": [0.28, 2.1, null, null]}}, "undoped_seebeck_coefficient_microvolt_per_K": {"600 K": -483, "900 K": -316}, "undoped_seebeck_coefficient_with_scattering_by_density_of_states_microvolt_per_K": {"600 K": -516, "900 K": -322}, "undoped_seebeck_coefficient_by_axis_microvolt_per_K": {"a": {"600 K": -453, "900 K": -291}, "c": {"600 K": -547, "900 K": -366}}, "undoped_conductivity_over_relaxation_time_1e18_per_ohm_m_s": {"600 K": 0.0085, "900 K": 0.14}, "undoped_conductivity_over_relaxation_time_by_axis_1e18_per_ohm_m_s": {"a": {"600 K": 0.0087, "900 K": 0.14}, "c": {"600 K": 0.0082, "900 K": 0.14}}, "undoped_carriers_of_each_sign_per_cm3": {"600 K": 3.3e+16, "900 K": 6e+17}, "fermi_level_above_the_conduction_band_bottom_eV": {"300 K": [0.02, 0.16, null, null], "600 K": [-0.04, 0.14, null, null], "900 K": [-0.09, 0.1, null, null]}, "conductivity_mass_in_electron_masses": {"300 K": [0.1, 0.12, null, null], "600 K": [0.12, 0.13, null, null], "900 K": [0.13, 0.14, null, null]}, "seebeck_mass_in_electron_masses": {"300 K": [0.094, 0.1, null, null], "600 K": [0.1, 0.11, null, null], "900 K": [0.11, 0.11, null, null]}, "highest_power_factor_over_relaxation_time_1e10_W_per_m_K2_s": {"300 K": 1.2, "600 K": 3.2, "900 K": 5.9}, "doping_at_that_power_factor_per_cm3": {"300 K": 3e+18, "600 K": 9e+18, "900 K": 2e+19}, "seebeck_coefficient_at_that_power_factor_microvolt_per_K": {"300 K": -132, "600 K": -132, "900 K": -132}, "gap_of_these_bands_eV": 0.66}, "structure": {"cell": {"a": 5.04, "c": 8.976}, "sites": [["Na", "2b", 0, 0, 0.25], ["Na", "4f", "1/3", "2/3", 0.5808], ["As", "2c", "1/3", "2/3", 0.25]], "relaxed_in": "r²SCAN", "starting_structure": "a calculated one from the Materials Project"}, "ground_state": {"method": "r²SCAN", "program": "dft", "energy_above_hull_meV_per_atom": 0, "magnetic_order": "none"}, "notes_on_the_results": {"notes": ["The bands are r²SCAN's, corrected by a fit to HSE06's own levels at 39 k-points. Near the edges the fit misses a point that is left out of it by about 2 meV, on average.", "The bands have a gap of 0.66 eV, against a gap of 0.61 eV in r²SCAN with spin–orbit coupling. HSE06 was made self-consistent on a thin k-mesh, which can widen a narrow gap by about 0.05 eV.", "Within 0.3 eV of their bottom, the conduction bands have minima at Γ (one valley).", "The sums count the calculated bands' states within 1.2 eV of the band edges, with BoltzTraP2's limit on the Fermi function's argument (fd._FD_XMAX) set to 60. For the second set, our script finds the mean squared velocity at each energy in bins of 0.005 meV, on up to eight randomly shifted k-meshes.", "BoltzTraP2 interpolated the bands from 132 k-points that symmetry leaves distinct, and misses further points near the edges by about 1 meV. The crystal's lattice planes lie up to 9.0 Å apart, so each k-point near a band edge was put on a line of 20 across the zone, at right angles to those planes. As a check, the sums were repeated with lines of half as many, and with a Fourier series that is smoother from one line to the next, each time with other random shifts. That changes the given tables of Seebeck coefficients and conductivities by 2% or less, with a coefficient's size taken as at least 86 μV/K and at most 500.", "The undoped crystal's own electrons and holes change the coefficient by 10 μV/K or more up to 10¹⁸ per cm³ at 900 K, and the second set's often at heavier doping and lower temperature too. Those values hang on the gap, and on giving electrons and holes the same relaxation time.", "The undoped values hang on the gap, and the coefficient above all on the assumption that electrons and holes have the same relaxation time. At 600 K they hold only for a perfect crystal, since a real one's defects can outnumber so few carriers. At 300 K so few carriers cross the gap that they aren't given.", "A null Seebeck coefficient at one doping is where the Fermi level would lie over 0.5 eV beyond the gap, which wasn't calculated.", "The remaining notes are on the crystal's structure and ground state.", "At its size, the gap in r²SCAN is typically 20 to 40% too narrow, by our tests, and can be under half the real one."]}, "run_times": {"this_property": ["r²SCAN+SOC single point with band energies, 3 runs (8 atoms, 144 k-points): from 9 s (bands at 29 k-points) to 11 s (bands at 8 k-points) on 16 vCPUs (AMD EPYC), summing to 30 s.", "r²SCAN+SOC single point with band energies (8 atoms, 144 k-points, bands at 6 k-points): 14 s on 4 vCPUs (AMD EPYC).", "Gaussian-process model of a hybrid's correction to the bands, 3 runs: 1 s each on 4 vCPUs (Intel Xeon), summing to 3 s.", "HSE06+SOC single point with band energies, 2 runs (8 atoms, 32 k-points, light settings): 77 s (bands at 13 k-points) and 88 s (bands at 18 k-points) on 16 vCPUs (AMD EPYC).", "r²SCAN+SOC single point with band energies (8 atoms, 144 k-points, bands at 93 k-points): 17 s on 16 vCPUs (Intel Xeon).", "BoltzTraP2, band interpolation and Boltzmann transport, 3 runs (8 atoms, 6 bands): from 5 s (82 irreducible k-points) to 8 s (132 irreducible k-points) on 4 vCPUs (AMD EPYC), summing to 19 s.", "BoltzTraP2, band interpolation and search for valleys (8 atoms, 6 bands, 45 irreducible k-points): 2 s on 4 vCPUs (AMD EPYC).", "Together these used 59 vCPU-minutes."]}}